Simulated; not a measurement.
{"formula": "La6Sb3Te2Se", "space_group": "C2/m", "property": "electric field gradients and quadrupole couplings", "method": {"name": "r²SCAN+rVV10", "program": "dft", "known_error": "In our tests on 74 crystals, 83 quadrupole couplings of various elements lay typically 10% from the measured ones, and within 25% four times in five, though small ones can be far off."}, "notes": ["The gradients are for atoms at rest. Vzz is the tensor's principal value of largest size. A coupling is the size of eQVzz/h, for the isotope's tabulated quadrupole moment Q (Stone, IAEA, INDC(NDS)-0833, 2021). A site's number counts its element's sites in the structure's order.", "Spin–orbit coupling is left out, which can move the gradients at and beside Sb and Te. In our tests it moved some heavy elements' by next to nothing, and Bi's in Bi₂Se₃ by over half."], "caution": "Some of these results are doubtful; see the notes after them.", "values": {"sites": {"La1": {"Vzz_1e21_V_per_m2": 1.55, "asymmetry": 0.39, "isotope": "139La", "quadrupole_coupling_size_MHz": 7.74, "highest_NQR_line_MHz": 1.63}, "La2": {"Vzz_1e21_V_per_m2": 0.39, "asymmetry": 0.05, "isotope": "139La", "quadrupole_coupling_size_MHz": 1.93, "highest_NQR_line_MHz": 0.413}, "La3": {"Vzz_1e21_V_per_m2": -2.07, "asymmetry": 0.37, "isotope": "139La", "quadrupole_coupling_size_MHz": 10.3, "highest_NQR_line_MHz": 2.18}, "Sb1": {"Vzz_1e21_V_per_m2": -3.1, "asymmetry": 0.58, "Vzz_axis": "towards a neighbouring La", "isotope": "121Sb", "quadrupole_coupling_size_MHz": 40.7, "highest_NQR_line_MHz": 11.5}, "Sb2": {"Vzz_1e21_V_per_m2": 1.96, "asymmetry": 0.48, "Vzz_axis": "at 67° to its shortest bond (to La)", "isotope": "121Sb", "quadrupole_coupling_size_MHz": 25.8, "highest_NQR_line_MHz": 7.42}, "Te": {"Vzz_1e21_V_per_m2": -2.49, "asymmetry": 0.37}, "Se": {"Vzz_1e21_V_per_m2": 1.54, "asymmetry": 0.85}}}, "structure": {"cell": {"a": 19.81, "b": 4.561, "c": 9.09, "beta": 102.96}, "sites": [["La", "4i", 0.1629, 0, 0.5766], ["La", "4i", 0.1646, 0, 0.0882], ["La", "4i", 0.4972, 0, 0.7422], ["Sb", "2a", 0, 0, 0], ["Sb", "4i", 0.3311, 0, 0.665], ["Te", "4i", 0.3341, 0, 0.1668], ["Se", "2c", 0, 0, 0.5]], "relaxed_in": "r²SCAN+rVV10", "starting_structure": "a calculated one from the Alexandria database"}, "ground_state": {"method": "r²SCAN+rVV10", "program": "dft", "energy_above_hull_meV_per_atom": 14, "magnetic_order": "none"}, "notes_on_the_results": {"notes": ["At Sb2, a coarser mesh of k-points changes the gradient by 7%.", "By Löwdin's projections, Sb1's p orbital along the axis of Vzz holds 1.30 electrons, and the two across it 1.30 each on average; Sb2's p orbital along the axis of Vzz holds 1.29 electrons, and the two across it 1.29 each on average. These counts move charge from anions to cations, so they compare only between sites with like neighbours, and to about 0.03 electron. In our tests an imbalance of under 0.2 electron followed the gradient poorly.", "At La1, La2, La3, Te and Se, a coarser mesh of k-points may change the gradient by up to a quarter, or by 0.04 × 10²¹ V/m² where it is small.", "Where the asymmetry is near 1, Vzz's sign and axis say little."]}, "run_times": {"this_property": ["r²SCAN+rVV10 single point with electric field gradients, 2 runs (12 atoms): 23 s (240 k-points) and 47 s (576 k-points) on 16 vCPUs (AMD EPYC).", "r²SCAN+rVV10 single point (12 atoms, 240 k-points): 31 s on 16 vCPUs (AMD EPYC).", "Together these used 27 vCPU-minutes."]}}